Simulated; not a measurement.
{"formula": "La2AuZn4Ge3", "space_group": "P-4m2", "property": "relaxed structure and formation energy", "method": {"name": "r²SCAN", "program": "dft", "known_error": "On alloys and other crystals with few anions or none in our tests, it missed measured formation enthalpies by 0.05 eV per atom and volumes by 1.5% on average. Its competing phases and elements may have used any of our builds. Put on one zero, their energies agreed within 0.13 meV per atom in nine of ten, but about one magnetic run in fifty ended in another state."}, "notes": ["A learned potential took the relaxation's first steps, and DFT finished it. No distortion of lower symmetry was looked for, except any that an order of spins or orbitals brings, so the crystal may be unstable against one.", "The values with spin–orbit coupling rest on a further run, with no atom moved. All the others leave it out.", "The hull is built from a list of measured and predicted phases of these elements, in the same method. Most of those were relaxed by a learned potential and then loosely by DFT, which in a few left the potential's cell as it was.", "In our tests the cohesive energies of 22 transition metals missed by 0.4 eV per atom on average, and a compound carries its elements' errors in proportion.", "The states at the Fermi level are averaged over about 0.1 eV.", "A label such as Zn1 counts that element's sites, in the structure's order.", "The formation energy is relative to double hcp La, fcc Au, hcp Zn and diamond Ge.", "Our list of phases has no other structure of this formula, so none was compared."], "structure": {"cell": {"a": 4.336, "c": 10.518}, "sites": [["La", "2g", 0, 0.5, 0.2492], ["Au", "1a", 0, 0, 0], ["Zn", "1c", 0.5, 0.5, 0.5], ["Zn", "1d", 0, 0, 0.5], ["Zn", "2g", 0, 0.5, 0.8689], ["Ge", "1b", 0.5, 0.5, 0], ["Ge", "2g", 0, 0.5, 0.6351]], "relaxed_in": "r²SCAN", "before_relaxation": {"source": "a calculated one from the Alexandria database", "space_group": "P-4m2", "cell": {"a": 4.347, "c": 10.681}, "sites": [["La", "2g", 0, 0.5, 0.251], ["Au", "1a", 0, 0, 0], ["Zn", "1c", 0.5, 0.5, 0.5], ["Zn", "1d", 0, 0, 0.5], ["Zn", "2g", 0, 0.5, 0.8669], ["Ge", "1b", 0.5, 0.5, 0], ["Ge", "2g", 0, 0.5, 0.6359]]}}, "values": {"formation_energy_eV_per_atom": -0.579, "energy_above_hull_meV_per_atom": 16, "cohesive_energy_eV_per_atom": 3.46, "band_gap_eV": 0.0, "states_at_fermi_level_per_eV_per_atom": 0.19, "unenhanced_sommerfeld_coefficient_mJ_per_K2_per_mol_of_atoms": 0.45, "density_g_per_cm3": 8.01, "volume_Å3_per_atom": 19.77, "magnetic_order": "none", "formation_energy_with_spin_orbit_eV_per_atom": -0.585, "band_gap_with_spin_orbit_eV": 0.0, "states_at_fermi_level_with_spin_orbit_per_eV_per_atom": 0.19, "dimensions_of_bonding": 3, "is_polar": false, "nearest_neighbours_Å": {"Zn–Ge": 2.46, "Au–Zn": 2.57, "La–Ge": 3.3}, "neighbours": {"La": "6 Ge (4 at 3.30 and 2 at 3.40 Å), 8 Zn (4 at 3.31 and 4 at 3.41 Å) and 2 Au at 3.40 Å [1 more Ge at 4.06 Å]", "Au": "4 Zn at 2.57 Å, 4 Ge at 3.07 Å and 4 La at 3.40 Å [distorted cuboctahedron]", "Zn1 and Zn2": "4 Ge at 2.59 Å, 4 Zn at 3.07 Å and 4 La at 3.41 Å", "Zn3": "3 Ge (1 at 2.46 and 2 at 2.57 Å), 2 Au at 2.57 Å and 4 La at 3.31 Å", "Ge1": "4 Zn at 2.57 Å, 4 Au at 3.07 Å and 4 La at 3.40 Å [distorted cuboctahedron]", "Ge2": "5 Zn (1 at 2.46 and 4 at 2.59 Å) and 4 La at 3.30 Å"}, "lowest_mixture_of_other_formulas": [{"formula": "LaAuZn2Ge", "space_group": "I4mm", "share_of_atoms": 0.389, "formation_energy_eV_per_atom": -0.649, "structure_is_by_analogy": true}, {"formula": "La2Zn6Ge3", "space_group": "P-62m", "share_of_atoms": 0.326, "formation_energy_eV_per_atom": -0.513, "structure_is_from": "the Materials Project"}, {"formula": "La2Zn3Ge6", "space_group": "Cmcm", "share_of_atoms": 0.163, "formation_energy_eV_per_atom": -0.484, "structure_is_from": "the Materials Project"}, {"formula": "La3Au2Zn2Ge4", "space_group": "Immm", "share_of_atoms": 0.122, "formation_energy_eV_per_atom": -0.787, "structure_is_from": "OQMD"}], "energy_above_that_mixture_meV_per_atom": 16}, "notes_on_the_results": {"notes": ["No lower state came from starting with parallel spins."]}, "run_times": {"relaxation_and_ground_state": ["The learned potential PET-MAD, first guess at the structure, which DFT may not use (10 atoms): 11 s on 4 vCPUs (Intel Xeon).", "r²SCAN single point, 5 runs (10 atoms): from 10 s (192 k-points, light settings) to 24 s (432 k-points) on 4 vCPUs (AMD EPYC), summing to 84 s.", "r²SCAN relaxation (10 atoms, 196 k-points, 6 steps): 21 s on 4 vCPUs (AMD EPYC).", "r²SCAN single point with band energies (10 atoms, 256 k-points, bands at 115 k-points): 18 s on 16 vCPUs (AMD EPYC).", "r²SCAN single point with density of states (10 atoms, 147 k-points, 1,176-point k-mesh for the density of states): 15 s on 16 vCPUs (AMD EPYC).", "r²SCAN+SOC single point with density of states (10 atoms, 147 k-points, 1,176-point k-mesh for the density of states): 38 s on 16 vCPUs (AMD EPYC).", "Together these used 27 vCPU-minutes."]}}